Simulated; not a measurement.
{"formula": "Zn2CrF6", "space_group": "P2_1/c", "property": "dielectric response", "method": {"name": "r²SCAN+U (U = 1 eV on Cr) finite displacements for the vibrations and the Born charges, by forces and Berry phases, and HSE06 perturbation theory for the electronic permittivity, at 0 K, in its magnetic order", "program": "dft", "known_error": "In our tests of this method on magnetic insulators in which HSE06 gave a value, most of them with a U, the electronic permittivity was typically 5% from the measured one (12 crystals, whose mean errors reached 10%), and the static one typically 7% (15, many measured at room temperature, whose mean errors reached 21%)."}, "notes": ["Perturbation theory here doesn't take r²SCAN with spin, so the electronic permittivity is HSE06's, on the same structure.", "The indices and the reflectance, at normal incidence, hold well below the gap and above the vibrations, and the polarisability is by Clausius and Mossotti's relation. A single permittivity is a mean over directions, and the single index and the reflectance follow from the mean electronic permittivity. The principal indices are listed lowest first, and the birefringence is their spread.", "Tensors have x along a and y in the plane of a and b, and a Born tensor is that of the atom at its site's listed position, with a row for each direction of the field. An element's sites are numbered in the structure's order.", "The listed frequencies are harmonic, at Γ and transverse, with each degenerate set given once. Stability away from Γ wasn't calculated.", "The remaining notes are on the crystal's structure and ground state.", "In our tests on five chlorides and bromides, the gap in r²SCAN with a U was up to 1.5 eV too narrow. We have tested no fluoride, whose gap may be several eV too narrow.", "r²SCAN+U can choose the wrong magnetic order, or give one to a crystal that really has none."], "caution": "Some of these results are doubtful; see the notes after them.", "values": {"static_permittivity": 6.34, "electronic_permittivity": 2.28, "ionic_permittivity": 4.06, "refractive_index": 1.51, "principal_refractive_indices": [1.477, 1.519, 1.532], "birefringence": 0.055, "reflectance_below_the_gap": 0.041, "electronic_polarisability_Å3_per_formula_unit": 8.06, "static_permittivity_tensor": [[6.48, 0, 0.58], [0, 6.2, 0], [0.58, 0, 6.35]], "electronic_permittivity_tensor": [[2.35, 0, 0], [0, 2.18, 0], [0, 0, 2.31]], "born_charges_e": [{"site": "Zn", "mean": 2.28, "tensor": [[2.43, -0.01, -0.04], [0, 2.1, 0], [-0.02, -0.05, 2.3]]}, {"site": "Cr", "mean": 2.14, "tensor": [[2.47, 0.06, -0.06], [-0.12, 1.72, 0.15], [-0.1, 0.09, 2.23]]}, {"site": "F1", "mean": -1.13, "tensor": [[-1.15, -0.2, 0.08], [-0.22, -1.06, -0.46], [0.07, -0.41, -1.18]]}, {"site": "F2", "mean": -1.08, "tensor": [[-1.34, -0.08, 0.02], [-0.1, -0.73, -0.03], [0.03, 0.02, -1.16]]}, {"site": "F3", "mean": -1.14, "tensor": [[-1.17, -0.23, -0.03], [-0.27, -1.18, 0.39], [-0.02, 0.35, -1.07]]}], "infrared_active_frequencies_cm-1": [99, 105, 125, 129, 133, 148, 162, 186, 190, 205, 210, 215, 221, 235, 241, 268, 292, 303, 318, 368, 368, 411, 439, 466, 471, 481, 494], "permittivity_that_each_adds": [0.01, 0.12, 0.17, 0.26, 0.04, 0.18, 0.04, 0.09, 0.32, 0.08, 0.05, 0.43, 0.37, 0.23, 0.33, 0.24, 0.0, 0.07, 0.01, 0.42, 0.14, 0.15, 0.09, 0.14, 0.02, 0.02, 0.04], "other_optical_frequencies_cm-1": [61, 100, 119, 142, 146, 156, 182, 193, 200, 209, 223, 226, 253, 258, 289, 300, 324, 350, 359, 407, 415, 440, 442, 513], "highest_polar_longitudinal_frequency_cm-1": 558}, "structure": {"cell": {"a": 5.359, "b": 4.705, "c": 10.171, "beta": 118.19}, "sites": [["Zn", "4e", 0.3223, 0.0329, 0.8145], ["Cr", "2a", 0, 0, 0], ["F", "4e", 0.0043, 0.2079, 0.1752], ["F", "4e", 0.3337, 0.1901, 0.0047], ["F", "4e", 0.3623, 0.7227, 0.1754]], "relaxed_in": "r²SCAN+U (U = 1 eV on Cr)", "starting_structure": "a calculated one from the Alexandria database"}, "ground_state": {"method": "r²SCAN+U", "program": "dft", "energy_above_hull_meV_per_atom": 80, "magnetic_order": "ferromagnetic", "kind_of_order_is_decided_in_this_method": false}, "notes_on_the_results": {"notes": ["Of the 4.06 that the ions add to the mean permittivity, 0.43 comes from the vibration at 215 cm⁻¹ (kinetic energy 57% F, 32% Cr and 12% Zn), 0.42 from that at 368 cm⁻¹ (69% F and 22% Cr) and 0.37 from that at 221 cm⁻¹ (67% F, 23% Zn and 11% Cr). The lowest vibration that adds 0.1 or more is at 105 cm⁻¹ (36% Zn, 34% Cr and 30% F), and adds 0.12. The polar vibrations' mean frequency, weighted by what each adds and taken over inverse squares, is 200 cm⁻¹.", "The lowest optical vibration's kinetic energy is 64% Zn and 36% F, and the highest one's 90% F.", "Where the gap without exact exchange is narrow or closed, as it is here, HSE06's electronic permittivity can be far off.", "The structure's symmetry forbids piezoelectricity.", "For comparison, the crystal was relaxed again and calculated wholly in PBEsol, with a U of 2.8 eV on Cr. Its volume there is 1.1% larger. Its gap on the k-mesh is then 1.21 eV. That gives a mean electronic permittivity of 2.60 and a static one of 6.92, with the lowest vibration at 59 cm⁻¹. That relaxation, and any run in PBEsol with phonons or Berry phases, count in this record's times, but not in its values.", "The remaining notes are on the crystal's structure and ground state.", "The magnetic order is undecided, since the lowest states are too close to rank with confidence.", "The gap depends on the order: in r²SCAN+U and on the same k-points, another state, with opposed spins and no net moment, has a gap that is 0.06 eV wider."]}, "run_times": {"this_property": ["r²SCAN+U finite-difference Γ-point phonons with their ground state (18 atoms, 108 k-points, spin-polarised): 8.9 min on 16 vCPUs (Intel Xeon).", "r²SCAN+U single point with Berry-phase polarisation, 28 runs (18 atoms, 280 k-points, spin-polarised): 14 s to 2.2 min each on 16 vCPUs, summing to 40 min.", "HSE06 single point (18 atoms, 36 k-points, spin-polarised): 2.8 min on 16 vCPUs (AMD EPYC).", "HSE06 DFPT permittivity and Born charges with their ground state (18 atoms, 36 k-points, further k-points of its own for the field's response, spin-polarised): 11 min on 32 vCPUs (Intel Xeon).", "PBEsol+U single point, 4 runs (18 atoms, spin-polarised): from 15 s (24 k-points, light settings) to 26 s (48 k-points) on 4 vCPUs (Intel Xeon), summing to 76 s.", "PBEsol+U single point (18 atoms, 168 k-points, spin-polarised): 15 s on 16 vCPUs (Intel Xeon).", "PBEsol+U search for the lowest filling of the orbitals, 2 runs (18 atoms, 12 k-points, spin-polarised, light settings): 11 to 48 s each on 4 vCPUs (Intel Xeon).", "PBEsol+U relaxation (18 atoms, 48 k-points, spin-polarised, 6 steps): 11 s on 16 vCPUs (Intel Xeon).", "PBEsol+U single point with band energies, 2 runs (18 atoms, 168 k-points, spin-polarised): 11 s (bands at 34 k-points) and 32 s (bands at 114 k-points) on 16 vCPUs (Intel Xeon).", "PBEsol+U DFPT Γ-point phonons, permittivity and Born charges with their ground state (18 atoms, 96 k-points, further k-points of its own for the field's response, spin-polarised): 4.1 min on 16 vCPUs (Intel Xeon).", "Together these used 21 vCPU-hours."]}}